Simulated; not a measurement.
{"formula": "AgBi2InS5", "space_group": "Cmc2_1", "property": "elastic stiffness", "method": {"name": "r²SCAN, from the stresses under strains of about 1% with the atoms relaxed, at 0 K", "program": "dft", "known_error": "In our tests of r²SCAN on semiconductors and insulators without moments, the bulk modulus was typically 6% from the measured one (167 crystals), and the shear modulus 4%, mostly too high (57)."}, "notes": ["The constants are the independent ones, in Voigt's notation, with x along a and y in the plane of a and b.", "The first three moduli are a polycrystal's, as Hill's means of Reuss's and Voigt's bounds, and they give the sound speeds and the Debye temperature. The hydrostatic bulk modulus is a single crystal's, in the limit of zero pressure. The minimum conductivity is Cahill's estimate of what vibrations alone would carry in the same solid fully disordered, at high temperature, and isn't the crystal's.", "An elastically stable crystal can still have unstable vibrations.", "The values leave out spin–orbit coupling.", "The remaining notes are on the crystal's structure and ground state.", "r²SCAN puts Cu's and Ag's filled d levels too high, so such a compound's gap is typically 0.6 to 1.1 eV too narrow, and can close.", "With spin–orbit coupling a gap in r²SCAN is usually too narrow, so it needn't be nearer the real one than the gap without."], "values": {"bulk_modulus_GPa": 39.0, "shear_modulus_GPa": 14.6, "young_modulus_GPa": 38.8, "poisson_ratio": 0.33, "elastically_stable": true, "elastic_constants_GPa": {"C11": 96.0, "C12": 33.5, "C13": 23.0, "C22": 47.9, "C23": 25.2, "C33": 58.2, "C44": 14.7, "C55": 9.8, "C66": 12.8}, "density_g_per_cm3": 6.03, "hydrostatic_bulk_modulus_GPa": 37.4, "bulk_modulus_bounds_GPa": [37.4, 40.6], "shear_modulus_bounds_GPa": [13.6, 15.5], "universal_anisotropy_index": 0.77, "bulk_over_shear_modulus": 2.68, "young_moduli_along_x_y_z_GPa": [71.9, 30.6, 44.5], "linear_compressibilities_along_x_y_z_per_TPa": [3.39, 13.2, 10.1], "longitudinal_sound_speed_km_per_s": 3.11, "transverse_sound_speed_km_per_s": 1.55, "mean_sound_speed_km_per_s": 1.74, "debye_temperature_K": 179, "minimum_lattice_thermal_conductivity_W_per_m_K": 0.41}, "structure": {"cell": {"a": 3.923, "b": 17.691, "c": 12.714}, "sites": [["Ag", "4a", 0, 0.0124, 0], ["Bi", "4a", 0, 0.347, 0.2778], ["Bi", "4a", 0, 0.4047, 0.7338], ["In", "4a", 0, 0.2937, 0.9828], ["S", "4a", 0, 0.0033, 0.6972], ["S", "4a", 0, 0.1453, 0.924], ["S", "4a", 0, 0.2064, 0.329], ["S", "4a", 0, 0.2192, 0.6136], ["S", "4a", 0, 0.4347, 0.9328]], "relaxed_in": "r²SCAN", "starting_structure": "a calculated one from the Alexandria database"}, "ground_state": {"method": "r²SCAN", "program": "dft", "energy_above_hull_meV_per_atom": 46, "magnetic_order": "none"}, "run_times": {"this_property": ["r²SCAN relaxation in a fixed cell for the elastic constants, 7 runs (18 atoms, 81 k-points): from 25 s (4 steps) to 72 s (8 steps) on 16 vCPUs, summing to 6.3 min."]}}